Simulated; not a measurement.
{"formula": "YSi2", "space_group": "P6/mmm", "property": "relaxed structure and ground state", "method": {"name": "PBE", "program": "VASP 6.6.1", "in_general": "The crystal is relaxed with density functional theory in VASP, a plane-wave PAW code, using PBE, a GGA functional, with spin. DFT starts from a learned potential's guess (PET-MAD or PET-OMat) where that lies near the starting structure, and from the starting structure too where the guess goes far. A few collinear magnetic orders are tried wherever a moment survives, and the relaxation keeps the starting symmetry unless such an order lowers it. All this is at 0 K, for perfectly ordered crystals, without zero-point energy, spin–orbit coupling, a Hubbard U or long-range dispersion forces. VASP gives the energies, forces and stresses, and our own optimiser moves the atoms and the cell, with the stress corrected for the finite cutoff.", "caveats": ["The real crystal lacks some of its Si. This is the ideal structure, with none missing."]}, "values": {"volume_Å3_per_atom": 19.2, "density_g_per_cm3": 4.18, "formation_energy_eV_per_atom": -0.535, "band_gap_eV": 0.0, "magnetic_order": "none"}, "structure": {"cell": {"a": 4.096, "c": 3.963}, "sites": [["Y", "1a", 0, 0, 0], ["Si", "2d", "1/3", "2/3", 0.5]], "relaxed_in": "PBE", "starting_structure": "a calculated one from the Materials Project", "before_relaxation": {"space_group": "P6/mmm", "cell": {"a": 4.075, "c": 3.99}, "sites": [["Y", "1a", 0, 0, 0], ["Si", "2d", "1/3", "2/3", 0.5]]}}, "notes_on_the_results": {"notes": ["Relaxed YSi₂: space group P6/mmm, 3 atoms in the primitive cell, 19.20 Å³ per atom, 4.18 g/cm³", "Neighbours: Y has 12 Si at 3.09 Å. Si has 3 Si at 2.37 Å and 6 Y at 3.09 Å. The shortest Y–Y distance is 3.96 Å.", "Formation energy: −0.535 eV per atom, from hcp Y (space group P6_3/mmc) and Si (space group Fd-3m).", "Magnetism: no moments. No lower state came from starting with parallel spins.", "Band gap (PBE): none, so it is a metal. The density of states at the Fermi level, averaged over about 0.1 eV, is 0.67 per eV per atom."]}, "run_times": {"this_calculation": ["VASP, PBE single point, 3 runs (3 atoms, light settings): from 8 s (8×8×8 k-mesh) to 11 s (5×5×5 k-mesh, spin-polarised) on 16 vCPUs (AMD EPYC), summing to 29 s.", "The learned potential PET-OMat, finite-difference Hessian to precondition DFT's relaxation, 2 runs (3 atoms): 7 to 10 s each on 4 vCPUs.", "VASP, PBE relaxation, 2 runs (3 atoms): 16 s (8×8×8 k-mesh, 2 steps) and 34 s (2,366 k-points, 3 steps) on 16 vCPUs (AMD EPYC).", "VASP, PBE single point with band energies (3 atoms, 10×10×10 k-mesh, bands at 171 k-points): 26 s on 16 vCPUs (AMD EPYC).", "Together these used 29 vCPU-minutes."]}}